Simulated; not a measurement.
{"material": "amorphous Zn₀.₆Y₀.₄O₁.₂ on AlGaAs₂", "family": "amorphous insulators on silicon, germanium and other cubic channels", "design": {"channel": "AlGaAs2", "host": "Zn", "guest": "Y", "share": 0.4, "nitrogen": 0}, "what": "one periodic stack of amorphous Zn₀.₆Y₀.₄O₁.₂ and AlGaAs₂(001), with two interfaces", "formula": "Al24Ga24Y28Zn42As40O96", "method": "A stack is periodic, with two abrupt interfaces on AlGaAs₂(001), and has no native oxide, interlayer, hydrogen or fixed charge. Both of the channel's faces end in Al and Ga. The insulator has just enough extra anions to take the electrons of the faces' cut bonds. The channel is an unstrained, ordered cell of eight atoms, and not a random alloy. The insulator was melted and quenched between the faces by the learned potential PET-MAD, with every mass set to 25 u, under restraints that keep the channel whole, its back bonds free of anions, the anions apart and the film unpolarised. Then r²SCAN relaxed it for up to about eight steps at one k-point, with the channel's inner planes held, and lined up the two sides by the potentials at their atoms. The insulator's edges are medians over 6 cells of the glass alone, which PET-MAD quenched and r²SCAN relaxed. They are from PBE0 with 1/ε∞ of exact exchange, in one snapshot of PET-MAD's zero-point and 300 K vibrations. The channel's edges are HSE06's at r²SCAN's lattice, with the valence edge raised as spin–orbit coupling raises r²SCAN's. The code is our DFT code, but for the channel's lattice and spin–orbit shift and the glass's ε∞, which are VASP's.", "check_against_measurements": {"summary": "This method failed its check, against internal photoemission from one group on 12 channels and photoemission from seven groups on silicon. Between channels, a change in the insulator's conduction edge over the channel's valence edge was 0.68 eV off (root mean square), where 0.5 was allowed and predicting no change gives 0.70. A change of insulator was 0.69 eV off for electrons, against 0.64, and 0.87 for holes, against 0.92. Without silica, both were about twice as far off as predicting no change. Against internal photoemission, the conduction edges of insulators other than silica lay 0.5 eV too low on silicon, on average, and 0.5 eV too high on germanium. Barriers for holes were 0.7 eV too high on average, and Al₂O₃'s and HfO₂'s on silicon 0.9 to 2.3 eV too high. Nine of the alloy channels weren't compared, SiGe among them. The channel's gap, which the barrier for electrons subtracts, is unchecked, as are the density, the permittivity and the bonds.", "properties": {}}, "caveats": ["The potential feels no long-range field, and it sets where the ions near the interface end up, and so the interface's dipole. Melting eight pairs again in r²SCAN moved their mean barriers by up to 0.7 eV, and the standard errors leave that out.", "A stack has a gap if r²SCAN gives it over 0.3 eV at its one k-point. The others are averaged in, and the mean is unsound if they are the majority.", "By our own rule, a cell is partly crystallised if its cations' strongest Bragg peak is over half a perfect crystal's. Glassy ones have 0.15 to 0.4 of it, and some lie between.", "The hybrid's gaps of these glasses can miss those of real films by about 2 eV either way. Silica's is 9.9 eV against a measured 8.9 (Afanas'ev and Stesmans, 2000)."], "this_stack": {"electron_barrier_ev": -0.02, "hole_barrier_ev": 2.477, "r2scan_gap_at_one_k_point_ev": 1.404}, "mean_of_all_stacks": {"electron_barrier_ev": -0.25, "hole_barrier_ev": 2.708, "percent_with_a_gap": 100.0}, "partly_crystallised": false, "strongest_bragg_peak_of_the_cations": 0.161, "mean_atom_of_the_channel_faces": {"bonds_to_insulator_anions": 2.062, "bonds_to_insulator_cations": 0.062, "bonds_along_the_face": 0.0, "share_with_under_four_bonds": 0.0}, "largest_force_left_ev_angstrom": 0.186, "quench_ps": 14.7, "structure_from_learned_potential": {"lattice_angstrom": [[11.347, 0.0, 0.0], [0.0, 11.347, 0.0], [0.0, 0.0, 33.603]], "sites_fractional": [["Al", 0.956, 0.9583, 0.4278], ["Ga", 0.2759, 0.2731, 0.4215], ["Al", 0.0018, 0.5544, 0.4225], ["Ga", 0.2368, 0.7458, 0.4156], ["Al", 0.544, 0.0485, 0.4296], ["Ga", 0.7511, 0.2529, 0.4141], ["Al", 0.4717, 0.4921, 0.4404], ["Ga", 0.7513, 0.754, 0.42], ["As", 0.1114, 0.3782, 0.385], ["As", 0.3887, 0.131, 0.3829], ["As", 0.1159, 0.8866, 0.3812], ["As", 0.3856, 0.6237, 0.3821], ["As", 0.6171, 0.3902, 0.3819], ["As", 0.8811, 0.1159, 0.3802], ["As", 0.6199, 0.8878, 0.3836], ["As", 0.8661, 0.6314, 0.3743], ["Al", 0.0022, 0.2499, 0.3385], ["Ga", 0.2533, 0.0057, 0.34], ["Al", 0.0018, 0.7551, 0.3368], ["Ga", 0.2514, 0.5016, 0.3402], ["Al", 0.5068, 0.2568, 0.3383], ["Ga", 0.7482, 0.9997, 0.3374], ["Al", 0.5009, 0.7526, 0.3391], ["Ga", 0.7444, 0.4956, 0.3368], ["As", 0.1246, 0.125, 0.2955], ["As", 0.3754, 0.375, 0.2955], ["As", 0.1246, 0.625, 0.2955], ["As", 0.3754, 0.875, 0.2955], ["As", 0.6246, 0.125, 0.2955], ["As", 0.8754, 0.375, 0.2955], ["As", 0.6246, 0.625, 0.2955], ["As", 0.8754, 0.875, 0.2955], ["Al", 0.0, 0.0, 0.2533], ["Ga", 0.25, 0.25, 0.2533], ["Al", 0.0, 0.5, 0.2533], ["Ga", 0.25, 0.75, 0.2533], ["Al", 0.5, 0.0, 0.2533], ["Ga", 0.75, 0.25, 0.2533], ["Al", 0.5, 0.5, 0.2533], ["Ga", 0.75, 0.75, 0.2533], ["As", 0.1246, 0.375, 0.2111], ["As", 0.3754, 0.125, 0.2111], ["As", 0.1246, 0.875, 0.2111], ["As", 0.3754, 0.625, 0.2111], ["As", 0.6246, 0.375, 0.2111], ["As", 0.8754, 0.125, 0.2111], ["As", 0.6246, 0.875, 0.2111], ["As", 0.8754, 0.625, 0.2111], ["Al", 0.0, 0.25, 0.1688], ["Ga", 0.25, 0.0, 0.1688], ["Al", 0.0, 0.75, 0.1688], ["Ga", 0.25, 0.5, 0.1688], ["Al", 0.5, 0.25, 0.1688], ["Ga", 0.75, 0.0, 0.1688], ["Al", 0.5, 0.75, 0.1688], ["Ga", 0.75, 0.5, 0.1688], ["As", 0.1246, 0.125, 0.1266], ["As", 0.3754, 0.375, 0.1266], ["As", 0.1246, 0.625, 0.1266], ["As", 0.3754, 0.875, 0.1266], ["As", 0.6246, 0.125, 0.1266], ["As", 0.8754, 0.375, 0.1266], ["As", 0.6246, 0.625, 0.1266], ["As", 0.8754, 0.875, 0.1266], ["Al", 0.0015, 0.9988, 0.0815], ["Ga", 0.2502, 0.2527, 0.0846], ["Al", 0.0001, 0.4968, 0.0819], ["Ga", 0.2487, 0.755, 0.0842], ["Al", 0.5014, 0.9953, 0.0841], ["Ga", 0.754, 0.2497, 0.0832], ["Al", 0.5007, 0.4974, 0.0856], ["Ga", 0.7544, 0.7489, 0.0811], ["As", 0.1261, 0.3672, 0.0388], ["As", 0.3798, 0.1287, 0.0444], ["As", 0.1326, 0.8761, 0.038], ["As", 0.3775, 0.6254, 0.0452], ["As", 0.6212, 0.3734, 0.043], ["As", 0.8832, 0.133, 0.0386], ["As", 0.6228, 0.875, 0.0383], ["As", 0.8815, 0.6217, 0.0364], ["Al", 0.0268, 0.2299, 0.9893], ["Ga", 0.2391, 0.0414, 0.9997], ["Al", 0.0346, 0.7259, 0.9947], ["Ga", 0.2414, 0.5172, 0.0035], ["Al", 0.5189, 0.2303, 0.0003], ["Ga", 0.7355, 0.0246, 0.0006], ["Al", 0.5141, 0.7211, 0.9996], ["Ga", 0.7261, 0.5086, 0.9996], ["Y", 0.6599, 0.2719, 0.4998], ["O", 0.3543, 0.7191, 0.7191], ["Zn", 0.8657, 0.4004, 0.9211], ["Zn", 0.4947, 0.6162, 0.7408], ["O", 0.3082, 0.723, 0.5684], ["O", 0.4378, 0.7447, 0.9554], ["Zn", 0.8005, 0.1495, 0.7381], ["Zn", 0.8514, 0.6337, 0.6666], ["Y", 0.5535, 0.3109, 0.6762], ["Zn", 0.9032, 0.8982, 0.5903], ["Zn", 0.4016, 0.1412, 0.9191], ["Y", 0.1088, 0.9349, 0.9235], ["Zn", 0.9559, 0.4075, 0.6279], ["Zn", 0.7536, 0.9081, 0.9062], ["Y", 0.1161, 0.4145, 0.8073], ["O", 0.1229, 0.7342, 0.6454], ["O", 0.2982, 0.4922, 0.9507], ["Y", 0.7009, 0.8293, 0.7442], ["Y", 0.2245, 0.5386, 0.4847], ["Zn", 0.3734, 0.8245, 0.86], ["O", 0.5116, 0.446, 0.7307], ["O", 0.9163, 0.5737, 0.4656], ["Zn", 0.8894, 0.0554, 0.5201], ["O", 0.6324, 0.1432, 0.9816], ["O", 0.1333, 0.6263, 0.433], ["O", 0.4041, 0.232, 0.7178], ["O", 0.5006, 0.4522, 0.8824], ["O", 0.4147, 0.1458, 0.8086], ["Y", 0.0021, 0.1484, 0.648], ["Zn", 0.6688, 0.4728, 0.587], ["O", 0.0094, 0.8182, 0.8716], ["O", 0.2512, 0.5258, 0.6305], ["Y", 0.7087, 0.1656, 0.9189], ["Y", 0.4808, 0.7827, 0.4792], ["O", 0.7457, 0.7486, 0.8961], ["Zn", 0.8129, 0.2122, 0.8292], ["O", 0.9314, 0.4882, 0.6771], ["O", 0.6512, 0.7063, 0.461], ["Zn", 0.656, 0.5695, 0.5008], ["O", 0.8042, 0.733, 0.7882], ["O", 0.0753, 0.4014, 0.4938], ["Y", 0.3924, 0.5711, 0.8388], ["O", 0.0699, 0.3523, 0.8636], ["Zn", 0.5972, 0.0104, 0.5325], ["O", 0.2481, 0.811, 0.9057], ["Zn", 0.8855, 0.5572, 0.8507], ["Zn", 0.1311, 0.7055, 0.8538], ["Zn", 0.184, 0.0444, 0.5789], ["Zn", 0.895, 0.4389, 0.4978], ["Zn", 0.3175, 0.1522, 0.7637], ["O", 0.7537, 0.6012, 0.621], ["O", 0.9751, 0.4361, 0.758], ["O", 0.7478, 0.9981, 0.7148], ["Y", 0.408, 0.88, 0.5929], ["Zn", 0.8711, 0.9094, 0.6802], ["Zn", 0.4023, 0.8907, 0.9318], ["O", 0.9998, 0.4899, 0.5781], ["O", 0.9867, 0.2025, 0.5313], ["Zn", 0.8695, 0.2796, 0.5621], ["O", 0.0216, 0.5921, 0.8195], ["Zn", 0.1159, 0.899, 0.6456], ["Zn", 0.3686, 0.2754, 0.8397], ["Zn", 0.4591, 0.7971, 0.6824], ["O", 0.7951, 0.2966, 0.8794], ["O", 0.9967, 0.3228, 0.9493], ["O", 0.8875, 0.1179, 0.7892], ["O", 0.2801, 0.7466, 0.8207], ["O", 0.4598, 0.953, 0.8805], ["O", 0.6424, 0.1589, 0.4442], ["Zn", 0.4443, 0.4244, 0.5194], ["Zn", 0.6058, 0.6224, 0.6534], ["Y", 0.209, 0.6249, 0.6893], ["Zn", 0.132, 0.2045, 0.8802], ["O", 0.07, 0.9291, 0.7852], ["Zn", 0.4286, 0.2046, 0.5835], ["O", 0.2917, 0.2605, 0.8906], ["Zn", 0.6452, 0.0154, 0.6674], ["O", 0.729, 0.1237, 0.5425], ["Zn", 0.8694, 0.6049, 0.5785], ["Y", 0.9483, 0.6375, 0.7589], ["Y", 0.2286, 0.8286, 0.765], ["O", 0.5853, 0.4353, 0.4729], ["O", 0.4721, 0.0485, 0.5678], ["Zn", 0.7065, 0.7954, 0.5403], ["O", 0.0344, 0.0072, 0.6017], ["O", 0.1576, 0.2366, 0.7723], ["O", 0.7883, 0.0061, 0.9484], ["O", 0.5513, 0.5329, 0.5496], ["O", 0.2198, 0.1872, 0.4654], ["O", 0.4333, 0.2658, 0.9604], ["O", 0.9879, 0.8084, 0.9542], ["O", 0.7265, 0.4505, 0.9475], ["Y", 0.3456, 0.1049, 0.5083], ["O", 0.5554, 0.4638, 0.6335], ["Y", 0.0703, 0.0775, 0.7432], ["O", 0.5496, 0.8369, 0.5393], ["O", 0.9671, 0.7467, 0.5763], ["O", 0.2654, 0.9718, 0.6279], ["O", 0.1065, 0.1057, 0.9742], ["O", 0.5474, 0.1755, 0.8885], ["O", 0.6087, 0.892, 0.7983], ["O", 0.0226, 0.9805, 0.6865], ["Y", 0.6516, 0.7245, 0.831], ["O", 0.2562, 0.1901, 0.56], ["O", 0.1679, 0.1829, 0.6843], ["O", 0.1144, 0.6977, 0.7395], ["O", 0.6232, 0.6275, 0.9822], ["O", 0.6557, 0.2762, 0.8118], ["Y", 0.4084, 0.5708, 0.593], ["O", 0.9469, 0.2179, 0.7099], ["O", 0.477, 0.7186, 0.6288], ["O", 0.2865, 0.4637, 0.544], ["O", 0.3043, 0.0182, 0.9482], ["O", 0.0602, 0.0596, 0.8763], ["O", 0.219, 0.4369, 0.7134], ["O", 0.2954, 0.8056, 0.4633], ["O", 0.3476, 0.3981, 0.4474], ["Zn", 0.4033, 0.3838, 0.9231], ["O", 0.7964, 0.9719, 0.6296], ["Zn", 0.3557, 0.3827, 0.747], ["O", 0.2239, 0.5731, 0.8773], ["Y", 0.1309, 0.6479, 0.5871], ["Zn", 0.7375, 0.1263, 0.6037], ["O", 0.4179, 0.5951, 0.4779], ["O", 0.527, 0.6231, 0.7953], ["Zn", 0.611, 0.3554, 0.7659], ["Y", 0.9501, 0.9683, 0.8333], ["Zn", 0.8632, 0.3776, 0.7157], ["O", 0.2661, 0.9522, 0.5378], ["O", 0.7825, 0.6488, 0.5304], ["O", 0.1189, 0.678, 0.5173], ["O", 0.7211, 0.5426, 0.8565], ["Zn", 0.2288, 0.8042, 0.5179], ["O", 0.4963, 0.9949, 0.4764], ["Zn", 0.9166, 0.722, 0.911], ["Y", 0.0281, 0.2275, 0.4657], ["O", 0.8402, 0.8987, 0.5333], ["O", 0.4891, 0.9515, 0.664], ["O", 0.6298, 0.1681, 0.6441], ["O", 0.265, 0.0051, 0.7362], ["O", 0.9813, 0.0397, 0.4703], ["Y", 0.5623, 0.0515, 0.8359], ["O", 0.3189, 0.4122, 0.8043], ["O", 0.8801, 0.8332, 0.4444], ["Y", 0.1345, 0.3374, 0.5546], ["O", 0.4806, 0.2572, 0.5275], ["Y", 0.3392, 0.077, 0.6785], ["O", 0.7587, 0.0332, 0.8644], ["Y", 0.1181, 0.4609, 0.917], ["Zn", 0.6467, 0.3826, 0.8582], ["Zn", 0.0881, 0.3258, 0.7267], ["O", 0.8573, 0.7532, 0.7045], ["Y", 0.6165, 0.5993, 0.9159], ["O", 0.6011, 0.7066, 0.7044], ["Y", 0.9393, 0.738, 0.5027], ["O", 0.1343, 0.6199, 0.9759], ["O", 0.8355, 0.3003, 0.4617], ["Zn", 0.2874, 0.6628, 0.9321], ["O", 0.3958, 0.245, 0.6367], ["O", 0.9496, 0.5529, 0.9057], ["Y", 0.2441, 0.3424, 0.6554], ["O", 0.7678, 0.3977, 0.5399], ["O", 0.0944, 0.302, 0.6185], ["O", 0.4983, 0.6976, 0.8734], ["O", 0.8564, 0.2581, 0.6175], ["O", 0.7136, 0.2969, 0.7224]]}, "structure_after_r2scan": {"lattice_angstrom": [[11.347, 0.0, 0.0], [0.0, 11.347, 0.0], [0.0, 0.0, 33.603]], "sites_fractional": [["Al", 0.9556, 0.9531, 0.4279], ["Ga", 0.2735, 0.2693, 0.4234], ["Al", 0.0016, 0.5496, 0.4228], ["Ga", 0.235, 0.7425, 0.4171], ["Al", 0.5412, 0.0468, 0.4305], ["Ga", 0.7501, 0.2497, 0.4154], ["Al", 0.4693, 0.4881, 0.4412], ["Ga", 0.7508, 0.7497, 0.4211], ["As", 0.1114, 0.3756, 0.3858], ["As", 0.3869, 0.13, 0.3837], ["As", 0.1159, 0.883, 0.3817], ["As", 0.3843, 0.622, 0.3831], ["As", 0.6179, 0.388, 0.3829], ["As", 0.8797, 0.1139, 0.3809], ["As", 0.6196, 0.8856, 0.3847], ["As", 0.8656, 0.6291, 0.375], ["Al", 0.0007, 0.2483, 0.3389], ["Ga", 0.2523, 0.0041, 0.3401], ["Al", 0.0006, 0.7535, 0.3371], ["Ga", 0.2506, 0.5005, 0.3405], ["Al", 0.5058, 0.2556, 0.3389], ["Ga", 0.7471, 0.9985, 0.3377], ["Al", 0.5, 0.7514, 0.3396], ["Ga", 0.7438, 0.4948, 0.3369], ["As", 0.1246, 0.125, 0.2955], ["As", 0.3754, 0.375, 0.2955], ["As", 0.1246, 0.625, 0.2955], ["As", 0.3754, 0.875, 0.2955], ["As", 0.6246, 0.125, 0.2955], ["As", 0.8754, 0.375, 0.2955], ["As", 0.6246, 0.625, 0.2955], ["As", 0.8754, 0.875, 0.2955], ["Al", 0.0, 0.0, 0.2533], ["Ga", 0.25, 0.25, 0.2533], ["Al", 0.0, 0.5, 0.2533], ["Ga", 0.25, 0.75, 0.2533], ["Al", 0.5, 0.0, 0.2533], ["Ga", 0.75, 0.25, 0.2533], ["Al", 0.5, 0.5, 0.2533], ["Ga", 0.75, 0.75, 0.2533], ["As", 0.1246, 0.375, 0.2111], ["As", 0.3754, 0.125, 0.2111], ["As", 0.1246, 0.875, 0.2111], ["As", 0.3754, 0.625, 0.2111], ["As", 0.6246, 0.375, 0.2111], ["As", 0.8754, 0.125, 0.2111], ["As", 0.6246, 0.875, 0.2111], ["As", 0.8754, 0.625, 0.2111], ["Al", 0.0, 0.25, 0.1688], ["Ga", 0.25, 0.0, 0.1688], ["Al", 0.0, 0.75, 0.1688], ["Ga", 0.25, 0.5, 0.1688], ["Al", 0.5, 0.25, 0.1688], ["Ga", 0.75, 0.0, 0.1688], ["Al", 0.5, 0.75, 0.1688], ["Ga", 0.75, 0.5, 0.1688], ["As", 0.1246, 0.125, 0.1266], ["As", 0.3754, 0.375, 0.1266], ["As", 0.1246, 0.625, 0.1266], ["As", 0.3754, 0.875, 0.1266], ["As", 0.6246, 0.125, 0.1266], ["As", 0.8754, 0.375, 0.1266], ["As", 0.6246, 0.625, 0.1266], ["As", 0.8754, 0.875, 0.1266], ["Al", 0.0025, 0.9974, 0.0811], ["Ga", 0.2475, 0.2523, 0.0848], ["Al", 0.0001, 0.495, 0.0811], ["Ga", 0.2507, 0.7528, 0.0841], ["Al", 0.5026, 0.9942, 0.0837], ["Ga", 0.7552, 0.2479, 0.0832], ["Al", 0.4963, 0.5028, 0.0858], ["Ga", 0.7558, 0.7453, 0.0825], ["As", 0.1287, 0.3659, 0.0371], ["As", 0.369, 0.1211, 0.0445], ["As", 0.1286, 0.8664, 0.0377], ["As", 0.3799, 0.6301, 0.0425], ["As", 0.6179, 0.3754, 0.0461], ["As", 0.8851, 0.1308, 0.0374], ["As", 0.6299, 0.8711, 0.04], ["As", 0.873, 0.6155, 0.0366], ["Al", 0.033, 0.2203, 0.9891], ["Ga", 0.2396, 0.0202, 0.9986], ["Al", 0.0229, 0.7175, 0.9949], ["Ga", 0.2387, 0.5236, 0.0022], ["Al", 0.5078, 0.2349, 0.0067], ["Ga", 0.7323, 0.0223, 0.0008], ["Al", 0.5268, 0.726, 0.9985], ["Ga", 0.7205, 0.4968, 0.9985], ["Y", 0.6567, 0.265, 0.5009], ["O", 0.3488, 0.7006, 0.7202], ["Zn", 0.8675, 0.3757, 0.9156], ["Zn", 0.4918, 0.5989, 0.7444], ["O", 0.3061, 0.7136, 0.5702], ["O", 0.448, 0.7852, 0.9595], ["Zn", 0.801, 0.1355, 0.7404], ["Zn", 0.8544, 0.6185, 0.6674], ["Y", 0.5532, 0.2988, 0.6778], ["Zn", 0.9022, 0.8889, 0.5909], ["Zn", 0.3657, 0.1491, 0.9251], ["Y", 0.1113, 0.9165, 0.9221], ["Zn", 0.9481, 0.3924, 0.6282], ["Zn", 0.7301, 0.913, 0.904], ["Y", 0.1044, 0.4141, 0.8146], ["O", 0.1169, 0.7202, 0.6473], ["O", 0.3013, 0.5077, 0.9485], ["Y", 0.6915, 0.8174, 0.7436], ["Y", 0.2219, 0.5319, 0.4858], ["Zn", 0.3659, 0.7968, 0.8618], ["O", 0.5023, 0.4281, 0.7355], ["O", 0.9161, 0.5672, 0.4661], ["Zn", 0.8867, 0.0458, 0.5196], ["O", 0.6247, 0.1449, 0.9945], ["O", 0.1324, 0.6224, 0.4344], ["O", 0.4161, 0.2076, 0.725], ["O", 0.5015, 0.4157, 0.88], ["O", 0.3858, 0.1196, 0.8187], ["Y", 0.9992, 0.1351, 0.6501], ["Zn", 0.6665, 0.4606, 0.5875], ["O", 0.0077, 0.806, 0.8731], ["O", 0.2495, 0.5133, 0.6311], ["Y", 0.6504, 0.1932, 0.9307], ["Y", 0.4796, 0.7795, 0.4783], ["O", 0.7329, 0.7444, 0.8966], ["Zn", 0.7973, 0.1712, 0.8342], ["O", 0.9253, 0.4698, 0.6781], ["O", 0.6507, 0.7007, 0.4622], ["Zn", 0.6502, 0.5631, 0.5016], ["O", 0.7879, 0.7297, 0.7909], ["O", 0.0721, 0.3944, 0.4952], ["Y", 0.3854, 0.5429, 0.8391], ["O", 0.0289, 0.3491, 0.8675], ["Zn", 0.5932, 0.0038, 0.5327], ["O", 0.2414, 0.7829, 0.903], ["Zn", 0.8753, 0.5556, 0.852], ["Zn", 0.129, 0.6924, 0.8548], ["Zn", 0.1856, 0.034, 0.582], ["Zn", 0.8915, 0.4324, 0.4981], ["Zn", 0.3142, 0.131, 0.7683], ["O", 0.7545, 0.5858, 0.622], ["O", 0.9712, 0.43, 0.7605], ["O", 0.7493, 0.9852, 0.7159], ["Y", 0.4087, 0.8692, 0.5942], ["Zn", 0.8702, 0.8955, 0.6817], ["Zn", 0.4473, 0.9188, 0.9245], ["O", 0.9988, 0.4803, 0.5802], ["O", 0.9862, 0.1922, 0.5319], ["Zn", 0.8645, 0.2623, 0.5623], ["O", 0.0069, 0.5909, 0.8207], ["Zn", 0.1159, 0.8861, 0.6473], ["Zn", 0.3304, 0.2553, 0.844], ["Zn", 0.4559, 0.7767, 0.6837], ["O", 0.7685, 0.2682, 0.882], ["O", 0.0078, 0.3024, 0.9451], ["O", 0.8886, 0.104, 0.7905], ["O", 0.2754, 0.7253, 0.8209], ["O", 0.5064, 0.8822, 0.871], ["O", 0.6411, 0.1557, 0.445], ["Zn", 0.4403, 0.4129, 0.5194], ["Zn", 0.6064, 0.609, 0.6535], ["Y", 0.2027, 0.608, 0.6909], ["Zn", 0.0796, 0.2077, 0.8944], ["O", 0.0672, 0.9115, 0.7857], ["Zn", 0.4267, 0.1935, 0.5866], ["O", 0.2658, 0.2672, 0.8975], ["Zn", 0.6445, 0.0014, 0.669], ["O", 0.7273, 0.1158, 0.5434], ["Zn", 0.8675, 0.594, 0.5785], ["Y", 0.9385, 0.6311, 0.761], ["Y", 0.2251, 0.811, 0.7657], ["O", 0.5807, 0.4275, 0.4741], ["O", 0.4765, 0.0391, 0.5717], ["Zn", 0.705, 0.7852, 0.5401], ["O", 0.0352, 0.9945, 0.6039], ["O", 0.1559, 0.2223, 0.7739], ["O", 0.7451, 0.0206, 0.9454], ["O", 0.5489, 0.5199, 0.5505], ["O", 0.2188, 0.1835, 0.4677], ["O", 0.4625, 0.2705, 0.9582], ["O", 0.9795, 0.8053, 0.9552], ["O", 0.7252, 0.418, 0.9485], ["Y", 0.3422, 0.0978, 0.5101], ["O", 0.5544, 0.4498, 0.6345], ["Y", 0.0687, 0.0643, 0.7452], ["O", 0.5487, 0.83, 0.539], ["O", 0.9636, 0.7363, 0.5771], ["O", 0.2676, 0.9575, 0.6307], ["O", 0.1125, 0.096, 0.9741], ["O", 0.5151, 0.1025, 0.8989], ["O", 0.5889, 0.887, 0.7925], ["O", 0.0207, 0.9668, 0.6883], ["Y", 0.6325, 0.7388, 0.8334], ["O", 0.2559, 0.1819, 0.5635], ["O", 0.1696, 0.1667, 0.6847], ["O", 0.1089, 0.6787, 0.7414], ["O", 0.6184, 0.6158, 0.9787], ["O", 0.6355, 0.2362, 0.8135], ["Y", 0.4058, 0.5603, 0.5935], ["O", 0.9472, 0.207, 0.7119], ["O", 0.4793, 0.7073, 0.6291], ["O", 0.284, 0.4543, 0.5448], ["O", 0.3062, 0.9999, 0.9461], ["O", 0.0512, 0.0499, 0.8802], ["O", 0.2168, 0.4185, 0.7133], ["O", 0.2933, 0.8044, 0.4647], ["O", 0.3453, 0.3943, 0.4494], ["Zn", 0.392, 0.3852, 0.923], ["O", 0.7939, 0.9585, 0.6308], ["Zn", 0.3449, 0.3587, 0.7489], ["O", 0.1993, 0.5306, 0.8655], ["Y", 0.128, 0.6377, 0.5884], ["Zn", 0.7323, 0.1131, 0.6049], ["O", 0.4163, 0.5923, 0.4785], ["O", 0.5144, 0.6236, 0.7998], ["Zn", 0.5926, 0.3159, 0.7665], ["Y", 0.9483, 0.9532, 0.8341], ["Zn", 0.8601, 0.3638, 0.719], ["O", 0.2695, 0.9438, 0.5408], ["O", 0.7807, 0.6385, 0.5307], ["O", 0.1177, 0.6713, 0.5188], ["O", 0.7129, 0.5286, 0.8545], ["Zn", 0.2306, 0.7963, 0.5196], ["O", 0.4945, 0.9938, 0.4777], ["Zn", 0.9027, 0.7213, 0.9118], ["Y", 0.026, 0.2209, 0.4663], ["O", 0.8382, 0.89, 0.534], ["O", 0.4898, 0.9348, 0.6694], ["O", 0.6279, 0.1549, 0.6465], ["O", 0.2621, 0.989, 0.7384], ["O", 0.981, 0.033, 0.4708], ["Y", 0.5547, 0.0385, 0.8337], ["O", 0.3093, 0.3883, 0.8061], ["O", 0.8802, 0.8283, 0.4453], ["Y", 0.1307, 0.3275, 0.5553], ["O", 0.4778, 0.2463, 0.5292], ["Y", 0.3409, 0.063, 0.6819], ["O", 0.7546, 0.0008, 0.8543], ["Y", 0.1107, 0.4714, 0.9188], ["Zn", 0.6473, 0.3669, 0.8523], ["Zn", 0.0839, 0.3172, 0.7313], ["O", 0.852, 0.7381, 0.7056], ["Y", 0.6272, 0.5713, 0.9133], ["O", 0.596, 0.6838, 0.7061], ["Y", 0.9387, 0.7307, 0.5032], ["O", 0.1127, 0.6026, 0.9773], ["O", 0.8332, 0.2944, 0.4634], ["Zn", 0.3445, 0.6725, 0.9317], ["O", 0.3951, 0.2316, 0.6411], ["O", 0.9319, 0.5479, 0.9082], ["Y", 0.2376, 0.3276, 0.655], ["O", 0.7675, 0.3868, 0.5417], ["O", 0.0874, 0.2881, 0.6191], ["O", 0.467, 0.651, 0.8864], ["O", 0.8531, 0.241, 0.6179], ["O", 0.7101, 0.2812, 0.7252]]}, "definitions": "The barrier for holes is the channel's valence edge less the insulator's, and that for electrons is the insulator's conduction edge less the channel's. By our own rule, the glass's valence edge passes over one filled level for every 20 anions, which in oxides usually puts it 0.2 to 0.7 eV under the highest, and with nitrogen can put it further. Its conduction edge passes over up to as many empty levels that are spread over fewer than ten atoms.", "run_times": ["r²SCAN and HSE06 on the channel's crystal in our DFT code (8 atoms): 41 s on 16 vCPUs (AMD EPYC).", "melt, quench and vibrations of the glass with PET-MAD, 6 runs (121 atoms): 2,053 to 3,051 s each on 4 vCPUs (AMD EPYC).", "r²SCAN relaxation of the glass in our DFT code, 6 runs (121 atoms): 161 to 612 s each on 16 vCPUs (AMD EPYC).", "levels of the glass in our DFT code, once with HSE06 and twice with dielectric-dependent PBE0, 6 runs (121 atoms): 383 to 697 s each on 16 vCPUs (AMD EPYC, Intel Xeon).", "melt and quench of the insulator on the channel with PET-MAD, 10 runs (254 atoms): 945 to 2,934 s each on 16 vCPUs (AMD EPYC, Intel Xeon).", "r²SCAN relaxation of the stack in our DFT code, 10 runs (254 atoms): 302 to 843 s each on 16 vCPUs (Intel Xeon)."]}